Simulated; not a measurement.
{"formula": "Bi2NiInO6", "space_group": "Pc", "property": "lattice thermal conductivity", "of": {"temperature_K": 300}, "method": {"name": "the phonons' Boltzmann equation with three-phonon, four-phonon and isotope scattering but none by spins, and wave-like tunnelling between branches, on forces from r²SCAN+U", "program": "The DFT code, phono3py 4.13 and FourPhonon 1.3, with our own scripts for the force constants", "known_error": "Our test against measurement left out runs that failed such a check."}, "notes": ["The crystal is taken as perfectly ordered, and any mixing of its elements on one kind of site, as in a solid solution, would usually lower the conductivity, and greatly if their masses differ widely.", "The forces are those of the antiferromagnetic state that was calculated, at 0 K. Heat that the spins carry is left out, and so is their scattering of phonons. That scattering would lower the lattice's part, above all where the spins are disordered. In our test at 300 K, MnF₂, MnO and MnTe, and NiO and Fe₂O₃ with a U, came out at 0.7 to 1.4 times their measured conductivities, but Cr₂O₃ at 3.4 times.", "An element's sites are numbered in the order in which the structure lists them.", "Wavevectors q are in the reciprocal axes of the conventional cell.", "The vibrations are calculated without spin–orbit coupling, which can shift them with such heavy atoms.", "The remaining notes are on the crystal's structure and ground state.", "In our tests on oxides of divalent Mn or Ni, the gap in r²SCAN with a U was mostly too narrow, by up to 1.8 eV.", "r²SCAN+U can choose the wrong magnetic order, or give one to a crystal that really has none."], "caution": "Some of these results are doubtful; see the notes after them.", "structure": {"cell": {"a": 5.467, "b": 5.913, "c": 9.606, "beta": 124.46}, "sites": [["Bi", "2a", 0, 0.1953, 0], ["Bi", "2a", 0.4476, 0.2959, 0.4679], ["Ni", "2a", 0.714, 0.2549, 0.2253], ["In", "2a", 0.2167, 0.2475, 0.729], ["O", "2a", 0.0796, 0.0822, 0.2632], ["O", "2a", 0.3399, 0.4296, 0.1813], ["O", "2a", 0.4381, 0.0315, 0.6442], ["O", "2a", 0.6042, 0.3005, 0.9833], ["O", "2a", 0.8325, 0.1877, 0.4674], ["O", "2a", 0.9456, 0.4255, 0.7933]], "relaxed_in": "r²SCAN+U (U = 2.4 eV on Ni)", "starting_structure": "a calculated one from the Alexandria database"}, "values": {"conductivity_W_per_m_K": null}, "ground_state": {"method": "r²SCAN+U", "program": "dft", "energy_above_hull_meV_per_atom": 81, "magnetic_order": "antiferromagnetic"}, "notes_on_the_results": {"notes": ["The conductivity isn't settled, since the fitted force constants miss the cubic forces by 25.3%, where the limit is 25%. That is a failure of the fit, which in a magnet or a metal can come of the electrons changing their state as the atoms move.", "The solution itself came to 1.86 W/(m K), as a mean over directions. That and the figures below may be far off, and count as no values. The force constants were fitted to the forces in 70 randomly displaced supercells, without the long-range forces of Born charges, which couldn't be calculated.", "By direction, the solution came to 2.00 W/(m K) along a, 1.61 along b and 1.97 along c.", "The heat capacity is 2.74 MJ/(m³ K). In displacements as large as classical thermal motion's, the cubic forces are 18% of the harmonic ones. The strongest bonds set that figure, which says little of a loosely held atom. Over all the modes, most of which carry little heat, the phonons' widths are on average 4.2% of their frequencies. Four-phonon collisions make 13% of the scattering of those that carry the heat.", "Half of the heat is carried by phonons below 39 cm⁻¹, and nine tenths below 141, in a spectrum that reaches 559. Half is carried by free paths of over 32 nm, in modes that hold 0.30% of the heat capacity. Half is carried by phonons that are faster than 2.3 km/s, and half by those that live longer than 13 ps. These medians follow whichever modes still carry the heat, so more scattering can raise them.", "By frequency, in steps of 25 cm⁻¹ from zero, the shares of the heat are 21, 48, 12, 5, 3, 3, 2, 1 and 1%, with 5% above 225. By branch, counted from the lowest at each wavevector, the first 6 carry 21, 36, 23, 1, 1 and 1%, and the other 54 together 18%.", "These are the 8 modes with the largest shares of the heat on this mesh of 315 wavevectors, each with its number of equivalent wavevectors, its frequency, speed and lifetime, and their joint share: branch 3 at q = (1/9, 0, −1/5), ×2, 38 cm⁻¹, 4.6 km/s, 24 ps, 6.2%; branch 3 at q = (1/9, 0, 0), ×2, 40 cm⁻¹, 4.5 km/s, 19 ps, 4.8%; branch 2 at q = (0, 0, 1/5), ×2, 22 cm⁻¹, 2.7 km/s, 44 ps, 4.0%; branch 2 at q = (1/9, 0, 0), ×2, 21 cm⁻¹, 2.5 km/s, 50 ps, 4.0%; branch 2 at q = (1/9, 1/7, 0), ×4, 30 cm⁻¹, 2.5 km/s, 22 ps, 3.2%; branch 2 at q = (1/9, 1/7, −1/5), ×4, 29 cm⁻¹, 2.4 km/s, 24 ps, 3.0%; branch 2 at q = (0, 1/7, 1/5), ×4, 28 cm⁻¹, 2.5 km/s, 21 ps, 2.9%; branch 1 at q = (0, 0, 1/5), ×2, 21 cm⁻¹, 2.5 km/s, 34 ps, 2.8%. The modes nearest Γ also stand for the longer waves that the mesh misses, so their shares, and those of the lowest frequencies, depend on the mesh.", "It would be 12% higher without four-phonon scattering, the same with one isotope of each element, and the same by relaxation times, which treat every collision as resisting the flow. Tunnelling between modes gives 23% of it, or 0.43 W/(m K), which is left out of the shares of the heat above. Our own correction for the longest sound waves, which phono3py's mesh samples poorly, gives 17% of the conductivity. In grains of 100 nm, whose walls scatter every phonon, it is 1.43 W/(m K), or 77% as much. That includes 0.43 W/(m K) of tunnelling, which was calculated again with the walls' scattering added to the modes' widths. Of the heat in those grains, tunnelling aside, half is carried below 42 cm⁻¹ and nine tenths below 163, and the lowest three branches carry 70%. With tunnelling, the conductivity within such a grain is 1.46 W/(m K) along a, 1.32 along b and 1.48 along c. Tunnelling isn't calculated again for the mean values without four-phonon scattering and with one isotope of each element, but is held at 0.43 W/(m K).", "By the fitted force constants, the lowest optical mode at Γ is 66 cm⁻¹, with 93% of its kinetic energy on Bi (59% on Bi2 and 35% on Bi1); and the lowest mode of the waves that double the cell, at q = (0, 0, 1/2), is 49 cm⁻¹, with 73% of its kinetic energy on Bi (40% on Bi2 and 33% on Bi1) and 13% on In. A mode can be low because its atoms are heavy, so these shares needn't show which atom is held most loosely.", "At 300 K its phonons are strongly damped. Heat then also shifts their frequencies, which is left out, and can change the value by a third or more.", "A separate calculation of its harmonic spectrum, by frozen waves, found no imaginary mode at its own wavevectors.", "The remaining notes are on the crystal's structure and ground state.", "The crystal's relaxation began in space group P2_1/c with 20 atoms in the primitive cell, and didn't keep that symmetry.", "Against the structure on which the magnetic orders were first compared, the lowest one's relaxation shifts atoms by up to 0.18 Å."]}, "run_times": {"this_property": ["Drawing of randomly displaced supercells: 4 s on 4 vCPUs (AMD EPYC).", "r²SCAN+U single point, 72 runs (spin-polarised): from 77 s (120 atoms, 10 k-points) to 22 min (200 atoms, 12 k-points) on 16 vCPUs, summing to 12 h.", "r²SCAN+U single point, 2 runs (200 atoms, 30 k-points, spin-polarised): 23 to 28 min each on 32 vCPUs (Intel Xeon).", "PBEsol+U single point, 5 runs (spin-polarised): from 14 s (40 atoms, 24 k-points) to 2.5 min (40 atoms, 96 k-points) on 16 vCPUs, summing to 6.3 min.", "PBEsol+U search for the lowest filling of the orbitals (40 atoms, 6 k-points, spin-polarised, light settings): 85 s on 4 vCPUs (Intel Xeon).", "PBEsol+U relaxation (40 atoms, 36 k-points, spin-polarised, 7 steps): 45 s on 16 vCPUs (AMD EPYC).", "PBEsol+U single point with band energies, 2 runs (20 atoms, 350 k-points, spin-polarised): 45 s (bands at 89 k-points) and 4.2 min (bands at 262 k-points) on 16 vCPUs.", "phono3py and FourPhonon, phonon Boltzmann transport with three-phonon scattering and randomly sampled four-phonon processes, after a fit of force constants to given forces (20 atoms, 315 three-phonon q-points): 8.7 min on 16 vCPUs (AMD EPYC).", "Together these used 227 vCPU-hours."]}}